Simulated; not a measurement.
{"formula": "ZnFeAs2O7", "space_group": "P2_1/c", "property": "magnetic ground state among collinear orders", "method": {"name": "r²SCAN+U (U = 2.5 eV on Fe)", "program": "dft", "known_error": "On oxides and halides with a U in our tests, it told rightly whether a magnet has a net moment or is an antiferromagnet in 158 of 184, missed measured ordered moments by 0.3 μB on average, and gave an order to 10 of 11 that really have none. Its competing phases and elements may have used any of our builds. Put on one zero, their energies agreed within 0.13 meV per atom in nine of ten, but about one magnetic run in fifty ended in another state."}, "notes": ["The moments are spins alone, and a site's is that within a sphere whose radius is about 0.4 of its atom's shortest bond.", "In our tests on oxides, the gap in r²SCAN with a U missed measured ones by 0.5 eV on average, and was about as often too wide as too narrow."], "caution": "Some of these results are doubtful; see the notes after them.", "values": {"magnetic_order": "antiferromagnetic", "kind_of_order_is_decided_in_this_method": true, "net_moment_μB_per_formula_unit": 0.0, "site_moments_μB": {"Fe": [3.37, -3.37]}, "list_of_orders": [{"order": "the ground state's order (spins opposed in all of the Fe–Fe pairs at 4.23 Å, all at 5.10 Å and all at 5.28 Å)", "energy_meV_per_magnetic_atom": -2.5}, {"order": "spins opposed in none of the Fe–Fe pairs at 4.23 Å, none at 5.10 Å and all at 5.28 Å", "energy_meV_per_magnetic_atom": -2.3}, {"order": "spins opposed in all of the Fe–Fe pairs at 4.23 Å, none at 5.10 Å and none at 5.28 Å", "energy_meV_per_magnetic_atom": -2.2}, {"order": "spins opposed in all of the Fe–Fe pairs at 4.23 Å, half at 5.10 Å and all at 5.28 Å", "energy_meV_per_magnetic_atom": -1.8}, {"order": "parallel spins", "energy_meV_per_magnetic_atom": 0}]}, "structure": {"cell": {"a": 7.259, "b": 8.601, "c": 9.548, "beta": 114.86}, "sites": [["Zn", "4e", 0.233, 0.0644, 0.1166], ["Fe", "4e", 0.2939, 0.0591, 0.6653], ["As", "4e", 0.0463, 0.7387, 0.7285], ["As", "4e", 0.4814, 0.7319, 0.0372], ["O", "4e", 0.0153, 0.5892, 0.6076], ["O", "4e", 0.0915, 0.5948, 0.162], ["O", "4e", 0.1398, 0.2496, 0.7121], ["O", "4e", 0.2492, 0.6749, 0.8952], ["O", "4e", 0.3575, 0.2422, 0.5481], ["O", "4e", 0.456, 0.5984, 0.6148], ["O", "4e", 0.4785, 0.0816, 0.3418]], "relaxed_in": "r²SCAN+U (U = 2.5 eV on Fe)", "starting_structure": "a calculated one from the Materials Project"}, "ground_state": {"method": "r²SCAN+U", "program": "dft", "energy_above_hull_meV_per_atom": 19}, "notes_on_the_results": {"notes": ["By their coarse meshes of k-points, the list's energies can be several meV off.", "Spins are opposed in all of the Fe–Fe pairs at 4.23 Å and in all at 5.10 Å. The spins form alternating (100) layers, 2.7 to 3.9 Å apart.", "This is the lowest state found from 14 collinear starts. The list's distances and energies, per Fe, are from rougher runs with fewer k-points, on the structure relaxed from parallel spins. With the full k-points, and relaxed only where that promised a gain, this state lies 2.5 meV per Fe below parallel spins. Relaxing this order promised next to no gain, so its structure is the one to which the parallel start relaxed. The list leaves out further states, from −1.7 up.", "The electrons with a U may settle in several states, and this is the lowest that a search found in this cell."]}}